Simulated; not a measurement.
{"formula": "YCuSe2", "space_group": "P-42_1m", "property": "refractive index and optical absorption", "method": {"name": "r²SCAN by independent particles, moved to HSE06's gap, without excitons, local fields, phonons or spin–orbit coupling", "program": "dft", "known_error": "In our tests on 54 crystals with direct gaps over 1.2 eV, it missed the refractive index measured below the gap by 3% on average, while Abbe numbers were about a quarter too high, and absorption near the edge was often only half the measured."}, "notes": ["The onsets share the error of HSE06's gap. In our tests on 80 compounds of Cu or Ag, HSE06 missed the measured gap by 0.35 eV on average, and was usually too narrow.", "The remaining notes are on the crystal's structure and ground state.", "r²SCAN puts Cu's and Ag's filled d levels too high, so such a compound's gap is typically 0.6 to 1.1 eV too narrow, and can close."], "caution": "The crystal's structure or ground state is in some doubt; see the notes after the results.", "values": {"refractive_index_at_long_wavelengths": 2.73, "electronic_permittivity": 7.43, "refractive_index_at_589_nm": 3.07, "refractive_index_at_589_nm_by_polarisation": {"across c": 3.11, "along c": 2.98}, "birefringence_at_long_wavelengths": 0.135, "birefringence_at_589_nm": 0.128, "abbe_number": null, "onset_of_direct_absorption_at_1_per_μm_eV": 2.22, "onset_above_band_gap_eV": 0.21, "onset_of_direct_absorption_at_10_per_μm_eV": 2.84, "direct_absorption_at_589_nm_per_μm": 0, "efficiency_of_an_ideal_solar_cell_0.5_μm_thick_by_direct_absorption_percent": 15.6}, "structure": {"cell": {"a": 6.518, "c": 4.385}, "sites": [["Y", "2c", 0, 0.5, 0.2544], ["Cu", "2a", 0, 0, 0], ["Se", "4e", 0.1998, 0.6998, 0.7613]], "relaxed_in": "r²SCAN", "starting_structure": "a calculated one from the Alexandria database"}, "ground_state": {"method": "r²SCAN", "program": "dft", "energy_above_hull_meV_per_atom": 57, "magnetic_order": "none"}, "notes_on_the_results": {"notes": ["Every transition is moved up by 0.73 eV, which makes the least direct gap 2.01 eV, as in HSE06. That is also its band gap.", "The transition across r²SCAN's least direct gap, at Γ, is forbidden or nearly so: its Kane energy 2|p|²/m is under 0.01 eV. The first transition at that point whose mean Kane energy is 1 eV or more lies 0.20 eV higher.", "Some polarisation reaches 1 per μm at 2.18 eV, and at 2.32 eV all of them do, a spread of 0.14 eV. By axis, it is first reached at 2.32 eV across c and 2.18 eV along c.", "Up to 9 eV, the mean ε₂, smoothed by 0.1 eV, has peaks of 8.9 at 4.1 eV, 8.5 at 6.1 eV and 6.6 at 8.3 eV.", "The mean index rises by 0.3341 from 656 to 486 nm, for an Abbe number of 6.2, which doesn't count, since the crystal absorbs at or near those wavelengths.", "Sunlight (AM1.5G) offers 14.4 mA/cm² above the band gap of 2.01 eV, of which a film 500 nm thick on a mirror, with no reflection at its front, absorbs 10.0. With only the radiative loss of a perfect absorber with that gap, a film's efficiency would be 15.6%.", "The remaining notes are on the crystal's structure and ground state.", "Another structure of this formula, one built by analogy with a form of CuScSe₂, in space group C2/m, lies 54 meV per atom below the crystal."]}, "run_times": {"this_property": ["HSE06 single point with band energies (8 atoms, 108 k-points, bands at 5 k-points): 40 s on 16 vCPUs (Intel Xeon).", "r²SCAN single point with independent-particle optics (8 atoms, 90 k-points, 45-point k-mesh for the optics, 108 bands, k·p interpolation between the k-points): 44 s on 4 vCPUs (Intel Xeon).", "r²SCAN single point with independent-particle optics (8 atoms, 90 k-points, 1 k-point for the optics, 23 empty bands): 15 s on 4 vCPUs (Intel Xeon).", "Together these used 15 vCPU-minutes."]}}